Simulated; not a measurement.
{"formula": "Y2CoRhB2N2", "space_group": "P-4m2", "property": "magnetocrystalline anisotropy and orbital moments", "method": {"name": "r²SCAN with spin–orbit coupling, in the projected form, by second variation, summed by tetrahedra", "program": "dft", "known_error": "On 20 ferromagnetic metals in our tests, given their measured structures and orders, it had the measured easy direction for 16 and the anisotropy constant within a factor of two for 10, but another order can reverse its sign. r²SCAN has no unique form for spins that can tilt. On 60 random magnets with small cells, in the DFT code but with smearing, older PAW data and coarser k-meshes, the spin–orbit part in its multicollinear form, which we trust less, differed from the projected form's by a median of 21%, and had the other sign for 6. In the projected form, second variation came within 10% of self-consistent runs for 56 of the 58 of those that had both."}, "notes": ["The anisotropy is for 0 K, and includes the dipolar energy. We haven't tested the orbital moments against measurements."], "caution": "The crystal's structure or ground state is in some doubt; see the notes after the results.", "values": {"anisotropy_constant_MJ_per_m3": 0.015, "anisotropy_energy_meV_per_magnetic_atom": 0.0087, "easy_axis": "c", "direction_is_clear_of_the_k_point_error": false, "orbital_moments_μB": {"spins along c": {"Co": 0.01, "Rh": 0.002}, "spins along a": {"Co": 0.014, "Rh": 0.003}}}, "structure": {"cell": {"a": 3.559, "c": 7.515}, "sites": [["Y", "2g", 0, 0.5, 0.3355], ["Co", "1a", 0, 0, 0], ["Rh", "1b", 0.5, 0.5, 0], ["B", "2g", 0, 0.5, 0.8452], ["N", "2g", 0, 0.5, 0.6453]], "relaxed_in": "r²SCAN", "starting_structure": "a calculated one from the Open Quantum Materials Database"}, "ground_state": {"method": "r²SCAN", "program": "dft", "energy_above_hull_meV_per_atom": 1, "magnetic_order": "ferromagnetic", "kind_of_order_is_decided_in_this_method": false}, "notes_on_the_results": {"notes": ["Spin–orbit coupling is added to the collinear state by second variation. In r²SCAN the spin moments within atomic spheres are Co 0.20 μB.", "The easy axis comes out as c. Spins at right angles to it, along a, cost 0.0087 meV per magnetic atom more, so K = 0.0147 MJ/m³, to within about 0.0375 from the k-points and how they are summed. K is too near its error, so which direction is easier isn't settled.", "In meV per magnetic atom, the energy along a less that along c is made of +0.0059 from spin–orbit coupling in second variation with smearing, +0.0031 from removing the smearing and −0.0002 from the dipolar fields between the atoms (without a sample's shape). Half the change in each element's spin–orbit energy is Y −0.0005, Co −0.0040, Rh +0.0116, B +0.0000, N −0.0001. That splits what two elements cause together equally between them, and would add up to the first part if second order were exact. The shares leave out what removing the smearing adds, so they are at best a rough guide to which element causes the anisotropy.", "Orbital moments are means over a site's atoms, projected on orthogonalised (Löwdin) atomic orbitals, in second variation, and positive where parallel to the atom's spin.", "The dipolar part is summed over the spin density of the run without spin–orbit coupling. It leaves out each atom's field on itself, taking an atom to be all the points that lie nearest to it. With touching spheres as the atoms, it would be −0.0003 meV per magnetic atom, in place of −0.0002.", "In its projected form, r²SCAN sees the spin density only along the direction that is being tested, so a tilt of the spins away from that direction has no exchange field.", "The finest k-mesh has 3,456 points. The directions' energies are summed on it by tetrahedra, which have no smearing but converge more slowly with the k-mesh. The density, the spin and orbital moments and the elements' shares have a Gaussian smearing of 0.1 eV. The PAW data and the cutoff, of 561 eV, are the defaults of the DFT code.", "The remaining notes are on the crystal's structure and ground state.", "The magnetic order is undecided, since the lowest states are too close to rank with confidence. DFT often gives a metal weak moments that the real one lacks, so this one's may not be real."]}, "run_times": {"this_property": ["r²SCAN single point (8 atoms, 432 k-points, spin-polarised): 45 s on 4 vCPUs (Intel Xeon).", "NumPy and SciPy, dipolar sum over the spin density: 7 s on 4 vCPUs (Intel Xeon).", "r²SCAN single point with force-theorem magnetic anisotropy, continued from the converged state (8 atoms, 432 k-points, 3,456-point k-mesh for the non-self-consistent bands, spin-polarised): 5.5 min on 4 vCPUs (Intel Xeon).", "Together these used 26 vCPU-minutes."]}}